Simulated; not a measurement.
{"material": "amorphous Hf₈₅Al₁₅ oxynitride with 35% N", "family": "amorphous high-κ oxides", "design": {"base": "Hf", "second": "Al", "second_percent": 15, "third": null, "third_percent": 0, "fourth": null, "fourth_percent": 0, "nitrogen": 35}, "nominal_atomic_percent": {"Al": 5.69, "Hf": 32.22, "N": 21.73, "O": 40.36}, "method": "One cell of this glass, which learned potentials quenched from the melt and DFT then relaxed. One cell's values scatter about the glass's. Springs kept the hot anions from pairing. So fast a quench leaves more disorder than a real glass has, and the composition may really crystallise or unmix. VASP then calculated the cells in r²SCAN+rVV10 at one k-point, without spin. A cell counts as relaxed if no force is over 0.15 eV/Å. A learned potential proposes how the ions follow a strain or a field, and directions in which it slides are pinned. That can leave one cell's modulus a fifth too high. The moduli are Voigt's averages, an upper bound. Neighbours are counted within 1.32 times the cation's usual distance to its three nearest anions, and their means are over the cations. The mean bond length averages each kind of bond's median. The formation energy is from the elements' crystals and molecules, whose runs had their own cutoff and k-meshes, with no correction. The electrons' responses are plain r²SCAN's. The spectrum is of independent electrons on a finer mesh, with the empty bands raised by HSE06's shift. Tauc's line is fitted where α is 30,000 to 200,000 per cm, and no gap is given where it ends well below the cells' lowest transitions. The index is at 633 nm, from ε∞ in a finite field, with that spectrum's dispersion.", "check_against_measurements": {"summary": "Against measurements on dense films and bulk glasses of oxides and oxynitrides, this method's mean error, and its root-mean-square error in a change, were: density 1% low and 5% (45 cases); Young's modulus 18% low and 21% (29 cases); index 1% high and 3% (34 cases); dielectric constant κ 3% low and 37% (76 cases); Tauc gap 13% low and 23% (31 cases, and 1 with no value). Over amorphous materials of all sorts, they were 1% high and 2% for 50 bond lengths, and 1% high and 13% for 53 coordination numbers. No formation energy or thermal conductivity was compared.", "properties": {"density": {"bar": "met", "least_change_taken_as_resolved": "12%"}, "Young's modulus": {"bar": "missed, with an error in a change of 21% (23% among films), against a bar of 11% and 64% for predicting no change", "least_change_taken_as_resolved": "26%"}, "refractive index": {"bar": "missed, with an error in a change of 4.1% among films, against a bar of 3.5% and 19% for predicting no change", "least_change_taken_as_resolved": "7%"}, "dielectric constant κ": {"bar": "missed, with an error in a change of 37% (45% among films), against a bar of 15% and 90% for predicting no change", "least_change_taken_as_resolved": "57%"}, "Tauc gap": {"bar": "missed, with an error in a change of 23%, against a bar of 9% and 39% for predicting no change", "least_change_taken_as_resolved": "26%"}, "mean bond length": {"bar": "missed, with an error in a change of 2.7% among films, against a bar of 2% and 22% for predicting no change", "least_change_taken_as_resolved": "4%"}, "mean coordination number": {"bar": "missed, with an error in a change of 13% (15% among films), against a bar of 10% and 69% for predicting no change", "least_change_taken_as_resolved": "17%"}}}, "atoms_in_the_cell": {"Al": 6, "Hf": 33, "N": 22, "O": 42}, "density_g_per_cm3": 9.263, "youngs_modulus_gpa": 165.281, "mean_coordination": 5.872, "mean_bond_length_angstrom": 2.087, "formation_energy_ev_per_atom": -2.915, "static_dielectric_constant": 21.292, "refractive_index": 2.32, "tauc_gap_ev": 3.573, "bulk_modulus_gpa": 142.252, "shear_modulus_gpa": 63.26, "electronic_dielectric_constant": 5.105, "hse06_gap_between_levels_at_gamma_ev": 3.169, "failures": [], "structure_from_the_learned_potential": {"cubic_cell_side_angstrom": 10.834, "positions_angstrom": {"Al": [[3.181, 5.442, 9.063], [0.315, 5.053, 5.578], [3.986, 1.079, 3.578], [1.064, 0.319, 7.732], [5.047, 8.755, 3.133], [8.102, 0.83, 1.098]], "Hf": [[8.125, 6.13, 8.916], [4.837, 10.601, 0.665], [2.99, 2.374, 6.082], [0.599, 0.248, 4.499], [0.362, 3.577, 8.191], [0.663, 1.02, 0.56], [6.119, 7.78, 6.483], [5.997, 0.942, 6.548], [7.833, 4.634, 1.146], [5.111, 3.754, 10.687], [0.775, 6.909, 8.181], [5.388, 7.442, 10.52], [0.359, 4.26, 0.419], [3.395, 1.546, 9.293], [0.765, 7.939, 4.868], [3.723, 5.98, 5.377], [2.533, 9.151, 9.767], [8.973, 2.031, 6.028], [8.152, 5.902, 5.124], [6.569, 9.934, 8.909], [3.52, 9.878, 6.16], [8.011, 9.567, 4.352], [2.275, 9.405, 2.472], [9.49, 9.248, 6.876], [2.303, 3.5, 2.798], [2.717, 6.526, 1.958], [9.965, 9.18, 10.044], [5.816, 4.318, 6.991], [10.096, 3.622, 3.332], [5.501, 4.265, 3.625], [7.91, 2.715, 9.375], [7.678, 8.902, 1.505], [9.97, 7.002, 2.467]], "N": [[4.323, 3.783, 5.382], [2.128, 4.789, 1.132], [5.725, 8.342, 1.459], [10.09, 6.458, 4.579], [2.665, 0.239, 0.097], [7.415, 5.643, 7.082], [10.12, 9.478, 4.762], [4.413, 0.741, 5.297], [1.106, 7.57, 2.716], [8.074, 8.087, 6.01], [4.173, 10.371, 2.602], [6.384, 3.984, 9.116], [0.966, 4.34, 3.965], [7.882, 10.613, 2.603], [0.509, 2.683, 1.818], [9.374, 8.118, 0.773], [7.831, 2.608, 0.617], [4.726, 9.366, 9.882], [9.783, 5.09, 1.739], [2.133, 9.504, 4.507], [5.598, 9.84, 7.135], [5.856, 5.941, 5.083]], "O": [[3.409, 3.546, 9.596], [4.476, 2.594, 2.783], [1.289, 3.597, 6.402], [7.645, 4.517, 3.353], [4.303, 5.764, 10.432], [2.763, 7.245, 8.733], [1.691, 6.345, 5.939], [0.591, 8.577, 6.98], [5.788, 4.604, 1.563], [4.953, 1.692, 10.682], [8.128, 7.758, 3.165], [0.615, 10.507, 9.359], [6.019, 8.945, 4.561], [9.387, 4.019, 5.346], [7.177, 6.27, 10.789], [2.994, 8.182, 0.774], [1.853, 0.521, 6.123], [3.739, 7.633, 3.392], [10.31, 0.456, 6.806], [4.091, 5.337, 7.496], [6.59, 7.745, 8.747], [7.012, 2.769, 6.166], [1.762, 1.951, 8.138], [8.602, 9.836, 8.649], [6.953, 10.559, 0.137], [0.322, 2.602, 10.057], [9.634, 0.236, 0.329], [2.821, 10.357, 8.084], [6.943, 1.113, 8.506], [9.577, 7.544, 8.581], [3.634, 5.18, 3.331], [9.129, 4.583, 9.884], [4.031, 7.869, 6.154], [0.826, 10.774, 2.382], [9.986, 1.737, 4.283], [4.463, 2.012, 7.601], [0.791, 8.033, 9.932], [2.33, 1.752, 3.998], [1.34, 5.097, 9.251], [7.844, 0.295, 5.748], [10.52, 5.371, 7.334], [9.379, 2.722, 7.894]]}}, "structure_relaxed_by_dft": {"cubic_cell_side_angstrom": 10.803, "positions_angstrom": {"Al": [[3.174, 5.411, 9.069], [0.313, 5.031, 5.57], [3.962, 1.058, 3.563], [1.062, 0.334, 7.701], [5.017, 8.697, 3.145], [8.088, 0.826, 1.1]], "Hf": [[8.112, 6.15, 8.888], [4.825, 10.556, 0.688], [2.96, 2.369, 6.059], [0.585, 0.261, 4.477], [0.355, 3.566, 8.17], [0.659, 1.018, 0.554], [6.083, 7.735, 6.508], [5.978, 0.944, 6.507], [7.813, 4.654, 1.118], [5.064, 3.722, 10.72], [0.805, 6.89, 8.142], [5.333, 7.432, 10.492], [0.348, 4.239, 0.413], [3.425, 1.521, 9.24], [0.772, 7.918, 4.857], [3.698, 5.98, 5.277], [2.531, 9.141, 9.722], [8.935, 2.036, 6.007], [8.131, 5.886, 5.135], [6.562, 9.925, 8.877], [3.509, 9.835, 6.126], [7.965, 9.538, 4.345], [2.242, 9.367, 2.439], [9.465, 9.219, 6.858], [2.301, 3.48, 2.79], [2.781, 6.488, 1.901], [9.95, 9.153, 10.004], [5.748, 4.279, 6.995], [10.037, 3.64, 3.328], [5.52, 4.226, 3.62], [7.89, 2.719, 9.364], [7.657, 8.852, 1.497], [9.973, 6.977, 2.453]], "N": [[4.237, 3.806, 5.346], [2.118, 4.767, 1.123], [5.685, 8.331, 1.452], [10.068, 6.424, 4.548], [2.666, 0.232, 0.112], [7.355, 5.622, 7.1], [10.089, 9.436, 4.751], [4.381, 0.743, 5.284], [1.145, 7.523, 2.689], [8.05, 8.043, 6.008], [4.149, 10.303, 2.622], [6.339, 3.972, 9.148], [0.969, 4.336, 3.954], [7.85, 10.574, 2.597], [0.496, 2.682, 1.818], [9.35, 8.069, 0.751], [7.823, 2.61, 0.641], [4.715, 9.369, 9.832], [9.762, 5.087, 1.724], [2.107, 9.476, 4.47], [5.57, 9.817, 7.11], [5.844, 5.884, 5.075]], "O": [[3.395, 3.523, 9.586], [4.472, 2.559, 2.755], [1.251, 3.573, 6.376], [7.67, 4.51, 3.336], [4.243, 5.749, 10.486], [2.788, 7.225, 8.731], [1.681, 6.324, 5.954], [0.627, 8.579, 6.959], [5.785, 4.617, 1.592], [4.951, 1.672, 10.637], [8.113, 7.737, 3.147], [0.632, 10.475, 9.315], [5.988, 8.897, 4.571], [9.372, 4.012, 5.352], [7.132, 6.287, 10.761], [3.046, 8.173, 0.749], [1.847, 0.506, 6.097], [3.738, 7.542, 3.446], [10.285, 0.486, 6.772], [4.092, 5.328, 7.516], [6.593, 7.75, 8.737], [6.959, 2.77, 6.059], [1.776, 1.958, 8.108], [8.591, 9.827, 8.626], [6.942, 10.522, 0.132], [0.306, 2.578, 10.014], [9.607, 0.224, 0.321], [2.848, 10.37, 8.058], [6.919, 1.135, 8.455], [9.581, 7.539, 8.532], [3.658, 5.133, 3.259], [9.09, 4.586, 9.875], [4.012, 7.831, 6.141], [0.79, 10.732, 2.366], [9.933, 1.737, 4.259], [4.476, 2.085, 7.546], [0.807, 8.011, 9.912], [2.304, 1.722, 3.974], [1.343, 5.081, 9.215], [7.831, 0.269, 5.749], [10.472, 5.368, 7.316], [9.33, 2.734, 7.868]]}}, "run_times": ["melt and quench on the learned potential PET-MAD-S 1.6 (with VASP's single points, to correct its pressure), 6 runs (98 to 103 atoms): 5,879 to 8,715 s each on 4 vCPUs (AMD EPYC).", "r²SCAN+rVV10 relaxation in VASP, 6 runs (98 to 103 atoms): 468 to 724 s each on 16 vCPUs (AMD EPYC).", "r²SCAN response to a field in VASP, 4 runs (98 to 103 atoms): 779 to 2,021 s each on 16 vCPUs (AMD EPYC, Intel Xeon).", "r²SCAN+rVV10 force constants in VASP, 4 runs (98 to 103 atoms): 661 to 1,135 s each on 16 vCPUs (AMD EPYC).", "r²SCAN+rVV10 elastic constants in VASP, 6 runs (98 to 103 atoms): 848 to 2,129 s each on 16 vCPUs (AMD EPYC, Intel Xeon).", "HSE06 levels in VASP, 4 runs (98 to 103 atoms): 196 to 265 s each on 16 vCPUs (AMD EPYC, Intel Xeon).", "r²SCAN optical spectrum in VASP, 4 runs (98 to 103 atoms): 511 to 925 s each on 16 vCPUs (AMD EPYC, Intel Xeon)."]}